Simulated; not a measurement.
{"formula": "BaPd2Zn2", "space_group": "Fddd", "property": "electric field gradients and quadrupole couplings", "method": {"name": "r²SCAN", "program": "our DFT code", "known_error": "In our tests on 74 crystals, 83 quadrupole couplings of various elements lay typically 10% from the measured ones, and within 25% four times in five, though small ones can be far off."}, "notes": ["The gradients are for atoms at rest. Vzz is the tensor's principal value of largest size. A coupling is the size of eQVzz/h, for the isotope's tabulated quadrupole moment Q (Stone, IAEA, INDC(NDS)-0833, 2021).", "The gradient at Pd is what is left of large parts that cancel. In our repeats of gradients over 0.3 × 10²¹ V/m² that passed our other checks, our DFT code's and VASP's sizes differed by over a quarter at 3 of 36 sites of Pd and 12 of 55 of Pt."], "caution": "Some of these results are doubtful; see the notes after them.", "structure": {"origin_choice": 2, "cell": {"a": 5.945, "b": 10.306, "c": 14.63}, "sites": [["Ba", "8a", 0.125, 0.125, 0.125], ["Pd", "16g", 0.125, 0.125, 0.5005], ["Zn", "16f", 0.125, 0.455, 0.125]], "relaxed_in": "r²SCAN", "starting_structure": "a calculated one from the Alexandria database"}, "values": {"sites": {"Ba": {"Vzz_1e21_V_per_m2": -7.13, "asymmetry": 0.65, "isotope": "137Ba", "quadrupole_coupling_size_MHz": 40.7, "highest_NQR_line_MHz": 21.7}, "Pd": {"Vzz_1e21_V_per_m2": 9.13, "asymmetry": 0.98, "isotope": "105Pd", "quadrupole_coupling_size_MHz": 146, "highest_NQR_line_MHz": 38.7}, "Zn": {"Vzz_1e21_V_per_m2": -8.68, "asymmetry": 0.6, "Vzz_axis": "at 21° to its shortest bond (to Pd)", "isotope": "67Zn", "quadrupole_coupling_size_MHz": 25.6, "highest_NQR_line_MHz": 7.23}}}, "ground_state": {"method": "r²SCAN", "program": "our DFT code", "energy_above_hull_meV_per_atom": 34, "magnetic_order": "none"}, "notes_on_the_results": {"notes": ["At Ba and Pd, a coarser mesh of k-points may change the gradient by up to a quarter, or by 0.04 × 10²¹ V/m² where it is small.", "Where the asymmetry is near 1, Vzz's sign and axis say little."]}, "run_times": {"this_property": ["Our DFT code, r²SCAN single point with electric field gradients, 2 runs (10 atoms): 14 s (1,920 k-points) and 20 s (1,152 k-points) on 16 vCPUs (AMD EPYC)."]}}